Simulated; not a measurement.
{"formula": "Pd7SbAs2", "space_group": "I4/mmm", "property": "optical response and colour of a metal", "method": {"name": "r²SCAN", "program": "dft", "known_error": "In our tests on 21 metals, its reflectance near 633 nm missed the measured one by 4 percentage points in the median, but by 19 to 28 in copper, TiN and AuAl₂, and in an earlier test by 38 in VN."}, "notes": ["The spectrum is that of independent particles, without local fields or spin–orbit coupling. The free electrons' damping isn't calculated, but taken as 0.1 eV. The transitions between bands are smeared by 0.1 eV, and their lifetimes, which would smooth peaks and dips, are left out.", "A reflectance is a flat surface's at normal incidence, and the colour is that of its mirror reflection in daylight. They and ε are means over polarisations. The film is free-standing and has that mean ε, and the sunlight is AM1.5G. The sphere is far smaller than the wavelength, and a value for a range is a mean over photon energy.", "The lowest plasmon is taken as the first energy at which ε₁ rises through zero with an ε₂ under 2, or under 5 if that zero is sharp. The strongest peak of energy loss can lie far higher. Over 8 eV ε₁ often grazes zero, so the plasmon can be many eV wide, and another zero could have counted. Its energy hasn't been tested against measurement."], "structure": {"cell": {"a": 4.1, "c": 19.703}, "sites": [["Pd", "2a", 0, 0, 0], ["Pd", "4d", 0, 0.5, 0.25], ["Pd", "8g", 0, 0.5, 0.1011], ["Sb", "2b", 0, 0, 0.5], ["As", "4e", 0, 0, 0.1728]], "relaxed_in": "r²SCAN", "starting_structure": "a calculated one from the Alexandria database"}, "values": {"unscreened_plasma_energy_of_free_electrons_eV": 4.37, "least_unscreened_plasma_energy_over_polarisations_eV": 2.22, "polarisation_of_plasmon_and_onset": "across c", "lowest_plasmon_eV": 16.21, "interband_onset_eV": null, "reflectance_percent": {"450 nm": 43, "550 nm": 52, "633 nm": 59, "650 nm": 59}, "permittivity_at_633_nm": {"ε1": -6.3, "ε2": 15}, "interband_ε2": {"0.5 eV": 48, "0.75 eV": 75, "1 eV": 41, "1.25 eV": 25, "1.5 eV": 18, "2 eV": 14, "3 eV": 9.4, "5 eV": 6.5}, "plasmonic_quality_−ε1/ε2_at_633_nm": 0.41, "colour_CIELAB": {"L*": 78, "a*": 2, "b*": 10, "C*": 10}, "sunlight_absorbed_by_an_opaque_piece_percent": 39, "daylight_through_a_10_nm_film_percent": 34, "width_of_hyperbolic_range_eV": 0.08, "absorption_of_a_small_sphere_in_water_um2_per_um3": {"400 to 700 nm": 22, "700 to 1350 nm": 5.8}, "mean_interband_ε2_from_800_to_2500_nm": 42}, "ground_state": {"method": "r²SCAN", "program": "dft", "energy_above_hull_meV_per_atom": 20, "magnetic_order": "none"}, "notes_on_the_results": {"notes": ["The free electrons' plasma energy is 4.37 eV (5.1 across c and 2.2 along c). The plasmon is given for light polarised across c, where the crystal conducts best. That polarisation's ε₁ first rises through zero at 2.67 eV, but with an ε₂ of 9.6 that is too damped to count as a plasmon. The lowest zero that is sharp, or has little loss, is the plasmon at 16.21 eV.", "Up to 8 eV, the mean ε₂ of the transitions between bands has a local peak of 76 at 0.8 eV. For light polarised across c, the ε₂ of the transitions between bands is already over 1 at 0.3 eV, the lowest energy that is looked at, so no onset is given. A clear window, in which it stays under 1 just above the plasmon, is looked for only where the plasmon lies under 5 eV.", "At 633 nm, depending on the polarisation, it reflects 56% across c and 64% along c, a contrast of 8 points.", "The absorption of a small sphere of it in water has no strong, clear peak between 0.5 and 5 eV, but rises to 69 μm² per μm³ by 5 eV. The sphere's plasmon needs ε₁ near −3.5 and a small ε₂.", "From 0.48 eV to 0.56 eV the crystal is hyperbolic: ε₁ is negative for one polarisation and positive for another, and in both larger in size than ε₂. The loss matters least at 0.52 eV, where ε is −82 + 60i across c and 66 + 61i along c. Its lower end is set by the positive ε₁, and just beyond it ε is 55 + 57i along c. Its upper end is set by the positive ε₁, and just beyond it ε is 73 + 73i along c."]}, "run_times": {"this_property": ["r²SCAN single point with independent-particle optics (10 atoms, 512 k-points, 175 bands, k·p interpolation between the k-points): 2.8 min on 4 vCPUs (AMD EPYC)."]}}